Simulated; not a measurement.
{"conductor": "Ru (hcp)", "grain_boundary": "asymmetric 70° boundary (10 -6 -4 1)/(8 -6 -2 -9)", "guest": "Cl", "series": ["Cl at the asymmetric 70° boundary (10 -6 -4 1)/(8 -6 -2 -9) of Ru (hcp)", "3.97 guests per nm² at the asymmetric 70° boundary (10 -6 -4 1)/(8 -6 -2 -9) of Ru (hcp)"], "method_of_the_energies": "Plane-wave PAW DFT in our DFT code, at 0 K, without vibrations or spin–orbit coupling. The periodic cell has 242 atoms, and two boundaries about 17 Å apart, which an inversion makes alike. r²SCAN relaxed its atoms (to 0.015 eV/Å, on a coarser mesh, and without the program's test for saddles) and its third vector. The energies are single points on a mesh of 20 k-points in the whole zone, in a single layer along the normal, with a Gaussian smearing of 0.15 eV extrapolated to none, and with the search for lower electronic states on. Those in PBEsol and RPBE are on r²SCAN's structures, scaled evenly to each method's own bulk volume. The plane waves fade out smoothly around 540 eV in r²SCAN, 510 eV in PBEsol and 510 eV in RPBE. The segregation energy is the mean cost of moving a guest to the boundary from the perfect crystal, so a negative one favours the boundary. In the perfect crystal the guest has the lowest of 4 forms that r²SCAN relaxed, in holes that a learned potential proposed or in an atom's place, or from starts based on forms that our separate searches had found in other cells. That cell is fixed, and has 144 sites and 66 k-points. Any of the host's atoms that are gained or lost count at the bulk's energy. The clean boundary has the same cutoffs and k-points.", "method_of_the_resistance": "Landauer transmission at zero bias between two semi-infinite perfect crystals, from plane-wave PAW DFT in our DFT code, in r²SCAN, PBEsol and LAK (the meta-GGA of Lebeda, Aschebrock and Kümmel), all on one structure. The junction's potential comes from a slab of 346 atoms, with about 15 Å or more of each crystal, k-points that span 38 Å or more, a Gaussian smearing of 0.1 eV and no search for lower electronic states. Each crystal's potential comes from a bulk run of its own. The plane waves fade out smoothly around 540 eV in r²SCAN, 510 eV in PBEsol and 570 eV in LAK. The conductance per area, G, is averaged over the electrons' energies at 300 K, with the atoms at rest, and is summed over 52 inequivalent k-points in r²SCAN, on a fixed mesh of 10×10. With G₁ and G₂ the perfect crystals' ballistic conductances, the specific resistance is 1/G − (1/G₁ + 1/G₂)/2, a formula that takes the arriving electrons' directions to be randomised. 1 fΩ m² is 10⁻¹⁵ Ω m². The junction is one boundary of the periodic cell, cut midway to the next on each side, and not relaxed again. The program's second, refined self-consistent run was left out.", "structure_found_by": "The clean boundary is the lowest that r²SCAN relaxed after a search on learned potentials. Each of its repeats was given 4 guests. 2 independent searches, and one more from their best, made 4,116 trials on the learned NEP89 and PET-MAD-XS, many with annealing, that varied the guests' places and the host's atoms. The learned PET-MAD ranked the best, and another learned potential annealed the lowest again. r²SCAN relaxed 9 candidates, and this is the lowest that ended soundly, as the relaxation's mesh ranked them. No larger repeat was tried, and the search kept the boundary to a layer about 10 Å thick. The host could rebuild, so the added resistance includes any change of the host's own form, and the segregation energy any gain that the clean boundary's search had missed.", "tests": "For three lone O and C atoms at such boundaries in Ru and Cu, finer meshes at the boundary changed the segregation energy by at most 0.025 eV (2.5%). A finer sum over k-points, with 15 Å of each crystal in place of 11, changed the added resistance by at most 3% of itself. Thicker grains weren't tested with a guest. Without one, grains about 1.7 times as thick changed the resistance by 7% in MoSi2, by 4% in Cu and by under 2% in seven other conductors. On 15 ordered grain boundaries in 11 conductors, 25 Å of each crystal in the slab changed the resistance by at most 0.5%. As a second code, SIESTA with TBtrans repeated 21 of our smaller general boundaries and faults in PBEsol, on the same structures and by the same formula. Of those, 9 had guests, and all were drawn at random. Our DFT code's whole resistance differed from SIESTA's by a median 0.9%, and by at most 19%.", "lab_check": "We found no usable measurement of what a known amount of an impurity adds to a boundary's resistance. On elemental metals' clean boundaries this method missed its lab check, as in earlier studies, since real polycrystals resisted up to several times as much. These energies haven't been compared with measurements.", "geometry": {"chosen": "At random, from the boundaries with unlike planes on the two sides that fit a small periodic cell, are turned by over 15° and lie over 10° from a symmetric one. It stands for a general boundary, but isn't a draw from a real film's.", "lower grain": {"plane": "(10 -6 -4 1)", "along_x": "[0 -1 1 -2]"}, "upper grain": {"plane": "(8 -6 -2 -9)", "along_x": "[-2 -5 7 0]"}, "disorientation_deg": 70, "that_smallest_equivalent_rotation's_axis_from_the_boundary's_normal_deg": 36, "largest_strain_of_either_grain_in_the_plane_percent": 0.14, "r²SCAN_lattice_constants_A": [2.704, 2.704, 4.262]}, "doubts": ["Some of these results are doubtful; see the notes after them."], "guests_per_nm2": 3.97, "segregation_energy_eV": {"r²SCAN": -3.63, "PBEsol": -3.38, "RPBE": -3.36}, "resistance": {"r²SCAN": {"specific_resistance_fOhm_m2": 1.0, "conductance_per_fOhm_m2": 0.6108, "perfect_crystal's_ballistic_conductance_per_fOhm_m2": {"lower grain": 1.48, "upper grain": 1.69}, "percent_of_channels_reflected": {"lower grain": 58.8, "upper grain": 63.8}, "percent_that_must_reflect_for_want_of_a_channel_at_the_same_wavevector_of_this_cell": {"lower grain": 0.0, "upper grain": 12.0}, "change_in_the_resistance_on_every_other_k_point_percent": 0.3}, "PBEsol": {"specific_resistance_fOhm_m2": 0.991, "conductance_per_fOhm_m2": 0.6144, "perfect_crystal's_ballistic_conductance_per_fOhm_m2": {"lower grain": 1.48, "upper grain": 1.68}, "percent_of_channels_reflected": {"lower grain": 58.4, "upper grain": 63.4}, "percent_that_must_reflect_for_want_of_a_channel_at_the_same_wavevector_of_this_cell": {"lower grain": 0.0, "upper grain": 13.0}, "change_in_the_resistance_on_every_other_k_point_percent": 0.2}, "LAK": {"specific_resistance_fOhm_m2": 1.03, "conductance_per_fOhm_m2": 0.6021, "perfect_crystal's_ballistic_conductance_per_fOhm_m2": {"lower grain": 1.48, "upper grain": 1.69}, "percent_of_channels_reflected": {"lower grain": 59.5, "upper grain": 64.3}, "percent_that_must_reflect_for_want_of_a_channel_at_the_same_wavevector_of_this_cell": {"lower grain": 0.0, "upper grain": 12.0}, "change_in_the_resistance_on_every_other_k_point_percent": 0.1}}, "its_range_across_methods_as_percent_of_their_mean": 3.7, "resistivity_that_one_such_boundary_across_a_line_every_10_nm_would_add_uOhm_cm": {"r²SCAN": 10.0, "PBEsol": 9.91, "LAK": 10.3}, "the_clean_boundary": {"r²SCAN_energy_J_m2": 2.21, "specific_resistance_fOhm_m2": {"r²SCAN": 0.76, "PBEsol": 0.763, "LAK": 0.765}}, "added_resistance": {"fOhm_m2": {"r²SCAN": 0.244, "PBEsol": 0.228, "LAK": 0.263}, "as_percent_of_the_clean": {"r²SCAN": 32.1, "PBEsol": 29.9, "LAK": 34.4}, "agreement": "Every method has the resistance rise.", "fOhm_m2_on_every_other_k_point": {"r²SCAN": 0.244, "PBEsol": 0.23, "LAK": 0.261}}, "the_boundary": {"about": "In r²SCAN, against the perfect crystal with as many atoms. An atom is disturbed if its dozen or so nearest neighbours lie, as a root mean square, over 0.26 Å from their places on either side. Those counts, the distances and the holes are of the host's atoms alone. A guest's neighbours reach to 1.25 times its shortest bond to another element, allowing for the atoms' sizes.", "guests": [{"height_over_the_boundary's_plane_A": -0.3, "neighbours_A": [["Ru", 2.39], ["Ru", 2.39], ["Ru", 2.42]], "Voronoi_volume_A3": 19.1, "Bader_charge_e": -0.48}, {"height_over_the_boundary's_plane_A": 0.0, "neighbours_A": [["Ru", 2.28], ["Ru", 2.33], ["Ru", 2.36]], "Voronoi_volume_A3": 18.0, "Bader_charge_e": -0.51}, {"height_over_the_boundary's_plane_A": 0.0, "neighbours_A": [["Ru", 2.36], ["Ru", 2.38], ["Ru", 2.42], ["Ru", 2.77]], "Voronoi_volume_A3": 19.0, "Bader_charge_e": -0.52}, {"height_over_the_boundary's_plane_A": 0.6, "neighbours_A": [["Ru", 2.36], ["Ru", 2.42], ["Ru", 2.46], ["Cl", 2.89], ["Cl", 2.91], ["Ru", 2.92]], "Voronoi_volume_A3": 17.5, "Bader_charge_e": -0.49}], "the_guest_in_the_bulk": {"sort": "in an atom's place", "neighbours_A": [["Ru", 2.31], ["Ru", 2.31], ["Ru", 2.31], ["Ru", 2.82], ["Ru", 2.82], ["Ru", 2.82], ["Ru", 2.82], ["Ru", 2.82], ["Ru", 2.83]], "Voronoi_volume_A3": 14.2, "Bader_charge_e": -0.49}, "host's_atoms_gained_by_each_repeat": -1, "with_the_guests": {"repeat's_area_A2": 100.7, "excess_volume_A3_per_A2": 1.05, "disturbed_atoms_per_nm2": 35.7, "thickness_of_their_layer_A": 6.5, "change_in_pairs_within_3.24_A_per_nm2": {"Ru–Ru": -33.8}, "shortest_distances_A": {"Ru–Ru": {"here": 2.38, "in_the_bulk": 2.64}}, "roomiest_hole's_distance_to_its_atoms_A": {"here": 3.12, "in_the_bulk": 1.89}}, "clean": {"repeat's_area_A2": 100.7, "excess_volume_A3_per_A2": 0.29, "disturbed_atoms_per_nm2": 38.7, "thickness_of_their_layer_A": 6.9, "change_in_pairs_within_3.24_A_per_nm2": {"Ru–Ru": -16.9}, "shortest_distances_A": {"Ru–Ru": {"here": 2.39, "in_the_bulk": 2.64}}, "roomiest_hole's_distance_to_its_atoms_A": {"here": 2.11, "in_the_bulk": 1.89}}}, "structure": {"repeat_in_the_plane_A": [[9.7382, 0.0, 0.0], [4.1066, 10.3436, 0.0]], "lower_crystal": {"fills_the_heights_below_A": -0.134, "vectors_A": [[-9.7382, 0.0, 0.0], [-4.1066, -10.3436, 0.0], [-3.7427, -2.0334, 0.2681]], "atoms_A": [["Ru", 5.054, 1.687, -1.586], ["Ru", 3.558, 0.169, -0.022]]}, "atoms_between_A": [["Ru", 3.556, 0.169, -0.02], ["Ru", 10.289, 10.175, 0.02], ["Ru", 3.92, 8.477, 0.238], ["Ru", 6.54, 8.139, 0.282], ["Ru", 9.918, 6.443, 0.508], ["Ru", 2.803, 6.106, 0.553], ["Ru", 6.176, 4.412, 0.783], ["Ru", 8.798, 4.075, 0.833], ["Ru", 2.431, 2.377, 1.055], ["Ru", 5.055, 2.04, 1.091], ["Ru", 8.429, 0.343, 1.317], ["Ru", 1.307, 0.003, 1.356], ["Ru", 8.789, 8.654, 1.575], ["Ru", 11.415, 8.307, 1.615], ["Ru", 5.047, 6.623, 1.847], ["Ru", 7.669, 6.285, 1.893], ["Ru", 11.044, 4.592, 2.128], ["Ru", 3.929, 4.246, 2.169], ["Ru", 7.304, 2.557, 2.399], ["Ru", 9.92, 2.221, 2.441], ["Ru", 3.551, 0.524, 2.647], ["Ru", 6.18, 0.182, 2.7], ["Ru", 3.919, 8.842, 2.938], ["Ru", 6.545, 8.495, 2.979], ["Ru", 9.911, 6.798, 3.203], ["Ru", 2.801, 6.459, 3.253], ["Ru", 6.186, 4.768, 3.455], ["Ru", 8.796, 4.427, 3.506], ["Ru", 2.431, 2.732, 3.751], ["Ru", 5.061, 2.393, 3.762], ["Ru", 8.422, 0.704, 4.023], ["Ru", 1.31, 0.374, 4.065], ["Ru", 8.79, 9.011, 4.265], ["Ru", 11.408, 8.662, 4.289], ["Ru", 5.055, 6.969, 4.542], ["Ru", 7.657, 6.645, 4.591], ["Ru", 11.047, 4.93, 4.823], ["Ru", 3.941, 4.578, 4.829], ["Ru", 7.312, 2.902, 5.115], ["Ru", 9.93, 2.571, 5.147], ["Ru", 3.56, 0.849, 5.339], ["Ru", 6.182, 0.536, 5.366], ["Ru", 3.927, 9.162, 5.569], ["Ru", 6.491, 8.864, 5.603], ["Ru", 9.947, 7.13, 5.844], ["Ru", 2.805, 6.8, 5.879], ["Ru", 6.18, 5.112, 6.178], ["Ru", 8.79, 4.833, 6.206], ["Ru", 5.068, 2.729, 6.419], ["Ru", 2.451, 3.085, 6.45], ["Ru", 8.378, 1.052, 6.685], ["Ru", 1.286, 0.761, 6.711], ["Ru", 8.819, 9.329, 6.842], ["Ru", 11.414, 9.008, 6.877], ["Ru", 5.071, 7.298, 7.186], ["Ru", 7.629, 6.995, 7.231], ["Ru", 3.925, 4.981, 7.446], ["Ru", 11.052, 5.387, 7.558], ["Ru", 9.926, 3.095, 7.747], ["Ru", 7.23, 3.25, 7.899], ["Ru", 3.626, 1.11, 7.924], ["Ru", 6.235, 0.741, 8.157], ["Cl", 9.574, 0.205, 8.571], ["Ru", 8.657, 5.308, 8.695], ["Cl", 11.728, 7.943, 8.87], ["Cl", 7.592, 9.228, 8.875], ["Ru", 6.042, 5.378, 8.916], ["Ru", 4.891, 2.967, 8.989], ["Ru", 2.142, 2.476, 9.411], ["Cl", 4.829, 7.964, 9.505], ["Ru", 3.206, 4.842, 9.712], ["Ru", 9.283, 2.113, 9.983], ["Ru", 10.026, 7.044, 10.178], ["Ru", 10.468, 4.457, 10.189], ["Ru", 11.069, 9.602, 10.412], ["Ru", 6.642, 1.78, 10.418], ["Ru", 7.485, 6.677, 10.681], ["Ru", 7.726, 4.084, 10.699], ["Ru", 4.025, 1.424, 10.88], ["Ru", 8.531, 9.126, 11.039], ["Ru", 4.778, 6.332, 11.203], ["Ru", 5.165, 3.751, 11.339], ["Ru", 1.408, 1.059, 11.498], ["Ru", 5.908, 8.746, 11.57], ["Ru", 11.838, 5.985, 11.784], ["Ru", 2.542, 3.362, 11.83], ["Ru", 8.522, 0.632, 12.023], ["Ru", 12.978, 8.402, 12.093], ["Ru", 9.262, 5.648, 12.255], ["Ru", 9.639, 3.002, 12.349], ["Ru", 5.901, 0.307, 12.559], ["Ru", 10.396, 8.044, 12.58], ["Ru", 6.662, 5.288, 12.793], ["Ru", 7.034, 2.67, 12.916], ["Ru", 7.388, 10.259, 13.094], ["Ru", 7.76, 7.678, 13.114], ["Ru", 4.029, 4.945, 13.363], ["Ru", 4.407, 2.299, 13.404], ["Ru", 4.755, 9.896, 13.619], ["Ru", 5.15, 7.297, 13.638], ["Ru", 11.151, 4.56, 13.906], ["Ru", 1.779, 1.915, 13.928], ["Ru", 11.873, 9.526, 14.155], ["Ru", 12.27, 6.933, 14.194], ["Ru", 8.524, 4.168, 14.441], ["Ru", 8.901, 1.556, 14.486], ["Ru", 9.261, 9.17, 14.707], ["Ru", 9.639, 6.545, 14.73], ["Ru", 5.897, 3.814, 14.983], ["Ru", 6.279, 1.185, 15.013], ["Ru", 6.637, 8.799, 15.227], ["Ru", 7.022, 6.181, 15.273], ["Ru", 3.278, 3.426, 15.507], ["Ru", 3.656, 0.816, 15.556], ["Ru", 4.026, 8.423, 15.77], ["Ru", 4.4, 5.813, 15.82], ["Ru", 10.396, 3.061, 16.037], ["Ru", 1.032, 0.449, 16.081], ["Ru", 11.135, 8.066, 16.305], ["Ru", 11.512, 5.444, 16.348], ["Ru", 7.771, 2.692, 16.576], ["Ru", 8.151, 0.079, 16.621]], "upper_crystal": {"fills_the_heights_above_A": 16.73, "vectors_A": [[-9.7382, 0.0, 0.0], [-4.1066, -10.3436, 0.0], [0.7426, 4.988, 0.2679]], "atoms_A": [["Ru", 8.515, 7.689, 16.841], ["Ru", 8.893, 5.073, 16.886]]}}, "notes_on_the_results": {"doubts": ["The host has changed its form, which the added resistance includes. With the guests taken out again, r²SCAN relaxes it to 4.93 eV a repeat above the clean form, where it has 0.786 fΩ m² against the clean form's 0.76."]}, "run_times": ["search for the boundary's low forms, on the learned potentials NEP89, PET-MAD-XS and PET-MAD, 3 runs: 3,683 to 3,719 s each on 32 vCPUs (AMD EPYC, Intel Xeon).", "anneals by molecular dynamics, and relaxations with a learned potential, and not DFT (242 atoms): 553 s on one shared H100.", "r²SCAN relaxation of a form of the boundary, in our DFT code, 5 runs (242 to 246 atoms): 18 to 30 s each on one H200.", "r²SCAN single points of the grains' perfect crystals, in our DFT code, 2 runs (2 atoms): 10 to 12 s each on one H200.", "r²SCAN relaxation of a form of the boundary, in our DFT code, 4 runs (242 to 246 atoms): 18 to 35 s each on one H100.", "r²SCAN relaxation of the clean boundary, in our DFT code (236 atoms): 16 s on one H200.", "relaxations of the guest in the perfect crystal's holes, on the learned potential PET-MAD (145 atoms): 93 s on 32 vCPUs (Intel Xeon).", "r²SCAN relaxation of the guest in the perfect crystal, in our DFT code, 3 runs (144 to 145 atoms): 14 to 17 s each on one H200.", "r²SCAN relaxation of the guest in the perfect crystal, in our DFT code (144 atoms): 13 s on one H100.", "r²SCAN single point of the perfect supercell, in our DFT code (144 atoms): 56 s on 16 vCPUs (AMD EPYC).", "r²SCAN single point of the guest in the perfect crystal, in our DFT code (144 atoms): 91 s on one H100.", "r²SCAN single point of the perfect supercell, in our DFT code (144 atoms): 72 s on one H200.", "r²SCAN single point of the guest in the perfect crystal, in our DFT code (144 atoms): 95 s on one H200.", "PBEsol relaxation of the bulk, in our DFT code (2 atoms): 8 s on 16 vCPUs (AMD EPYC).", "PBEsol single point of the guest in the perfect crystal, in our DFT code (144 atoms): 54 s on one H100.", "PBEsol single point of the perfect supercell, in our DFT code (144 atoms): 40 s on one H200.", "RPBE relaxation of the bulk, in our DFT code (2 atoms): 9 s on 16 vCPUs (AMD EPYC).", "RPBE single point of the guest in the perfect crystal, in our DFT code (144 atoms): 57 s on one H100.", "RPBE single point of the perfect supercell, in our DFT code (144 atoms): 44 s on one H200.", "r²SCAN single point of the bicrystal with its guests, in our DFT code (242 atoms): 113 s on one H200.", "PBEsol single point of the bicrystal with its guests, in our DFT code (242 atoms): 54 s on one H200.", "PBEsol single points of the grains' perfect crystals, in our DFT code (2 atoms): 13 s on one H200.", "RPBE single point of the bicrystal with its guests, in our DFT code (242 atoms): 56 s on one H200.", "RPBE single points of the grains' perfect crystals, in our DFT code (2 atoms): 9 s on one H200.", "r²SCAN single point of the bicrystal, in our DFT code (236 atoms): 90 s on one H200.", "PBEsol single point of the bicrystal, in our DFT code (236 atoms): 50 s on one H200.", "RPBE single point of the bicrystal, in our DFT code (236 atoms): 46 s on one H200.", "r²SCAN transmission in our DFT code (346 atoms): 343 s on one H100.", "PBEsol transmission in our DFT code (346 atoms): 305 s on one H100.", "LAK transmission in our DFT code, 2 runs (343 to 346 atoms): 324 to 341 s each on one H200.", "r²SCAN transmission in our DFT code, 2 runs (342 to 343 atoms): 297 to 312 s each on one H200.", "PBEsol transmission in our DFT code (343 atoms): 279 s on one H200.", "r²SCAN relaxation of the boundary with its guests taken out again, in our DFT code (234 atoms): 54 s on one H200."]}